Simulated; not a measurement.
{"series": "AlN with 2 Zn on cation sites and 1 X on cation sites, in a cell of 48 formula units, stress-free", "what_changes": "the element X", "about": "These values are gathered from the members' own records, and the series may have further members that aren't given here. A pair of members is compared in the methods that have both. The methods disagree on it if two put it in opposite orders, each by more than any stated margin, and it's otherwise too close to tell if one is within that margin. Signs are counted likewise. A percentage is null where the mean size is within the margin. Agreement between methods doesn't show that they're right.", "quantities": [{"quantity": "the rock salt phase's energy over the wurtzite phase's, in meV per formula unit", "methods_and_checks": ["DFT, from structures that the learned potential PET-MAD proposed. Each semilocal functional has its own relaxations, and any other method is a single point on those of r²SCAN+rVV10. Rock salt's cations are always quasi-random. The nearest checks against measurements follow, for r²SCAN+rVV10. The dopant's share past which rock salt is lower than wurtzite, against where it first appears in films: 33% off on 4 values (mark 25%). This missed our marks. It's 49% against 35 to 40% in AlScN, 37% against 58% in ZnMgO, and 19% against 30% in AlCrN."], "members": [{"member": "Ta", "r²SCAN+rVV10": 309.8, "r²SCAN": 352.1, "PBEsol": 220.9, "LDA": 208.2, "HSE06": 301.5}, {"member": "V", "r²SCAN+rVV10": 314.4, "r²SCAN": 356.5, "PBEsol": 224.9, "LDA": 211.0, "HSE06": 310.9}], "agreement": {"margin": 2.0, "all methods": {"on_each_member's_sign": {"agree": 2, "disagree": 0}, "on_each_pair's_order": {"agree": 1, "disagree": 0}}, "r²SCAN against r²SCAN+rVV10": {"on_each_member's_sign": {"agree": 2, "disagree": 0}, "on_each_pair's_order": {"agree": 1, "disagree": 0}, "mean_difference": 42.2, "mean_absolute_difference_as_percent_of_the_mean_size": 13.5, "mean_absolute_difference_in_changes_between_members_as_percent_of_their_mean_size": 4.3}, "PBEsol against r²SCAN+rVV10": {"on_each_member's_sign": {"agree": 2, "disagree": 0}, "on_each_pair's_order": {"agree": 1, "disagree": 0}, "mean_difference": -89.2, "mean_absolute_difference_as_percent_of_the_mean_size": 28.6, "mean_absolute_difference_in_changes_between_members_as_percent_of_their_mean_size": 13.0}, "LDA against r²SCAN+rVV10": {"on_each_member's_sign": {"agree": 2, "disagree": 0}, "on_each_pair's_order": {"agree": 1, "disagree": 0}, "mean_difference": -102.0, "mean_absolute_difference_as_percent_of_the_mean_size": 32.8, "mean_absolute_difference_in_changes_between_members_as_percent_of_their_mean_size": 39.1}, "HSE06 against r²SCAN+rVV10": {"on_each_member's_sign": {"agree": 2, "disagree": 0}, "on_each_pair's_order": {"agree": 1, "disagree": 0}, "mean_difference": -5.9, "mean_absolute_difference_as_percent_of_the_mean_size": 1.9, "mean_absolute_difference_in_changes_between_members_as_percent_of_their_mean_size": 104.3}}}, {"quantity": "the wurtzite phase's gap, in eV", "methods_and_checks": ["DFT, from structures that the learned potential PET-MAD proposed. Each semilocal functional has its own relaxations, and any other method is a single point on those of r²SCAN+rVV10. The gap counts a defect's level. The nearest checks against measurements follow. The HSE06 gap, against AlScN, AlBN, AlYN and ZnMgO films: 12% off on 13 values (mark 10%); the changes are 39% off; 7 of 8 go the right way. This missed our marks."], "members": [{"member": "Ta", "r²SCAN+rVV10": 3.25, "r²SCAN": 3.26, "PBEsol": 2.85, "LDA": 2.82, "HSE06": 4.19}, {"member": "V", "r²SCAN+rVV10": 1.63, "r²SCAN": 1.63, "PBEsol": 1.42, "LDA": 1.4, "HSE06": 2.66}], "agreement": {"margin": 0.03, "all methods": {"on_each_member's_sign": {"agree": 2, "disagree": 0}, "on_each_pair's_order": {"agree": 1, "disagree": 0}}, "r²SCAN against r²SCAN+rVV10": {"on_each_member's_sign": {"agree": 2, "disagree": 0}, "on_each_pair's_order": {"agree": 1, "disagree": 0}, "mean_difference": 0.005, "mean_absolute_difference_as_percent_of_the_mean_size": 0.2, "mean_absolute_difference_in_changes_between_members_as_percent_of_their_mean_size": 0.6}, "PBEsol against r²SCAN+rVV10": {"on_each_member's_sign": {"agree": 2, "disagree": 0}, "on_each_pair's_order": {"agree": 1, "disagree": 0}, "mean_difference": -0.305, "mean_absolute_difference_as_percent_of_the_mean_size": 12.5, "mean_absolute_difference_in_changes_between_members_as_percent_of_their_mean_size": 11.7}, "LDA against r²SCAN+rVV10": {"on_each_member's_sign": {"agree": 2, "disagree": 0}, "on_each_pair's_order": {"agree": 1, "disagree": 0}, "mean_difference": -0.33, "mean_absolute_difference_as_percent_of_the_mean_size": 13.5, "mean_absolute_difference_in_changes_between_members_as_percent_of_their_mean_size": 12.3}, "HSE06 against r²SCAN+rVV10": {"on_each_member's_sign": {"agree": 2, "disagree": 0}, "on_each_pair's_order": {"agree": 1, "disagree": 0}, "mean_difference": 0.985, "mean_absolute_difference_as_percent_of_the_mean_size": 40.4, "mean_absolute_difference_in_changes_between_members_as_percent_of_their_mean_size": 5.6}}}, {"quantity": "the barrier to uniform reversal by the layered hexagonal structure, in meV per formula unit", "methods_and_checks": ["DFT, from structures that the learned potential PET-MAD proposed. Each semilocal functional has its own relaxations, and any other method is a single point on those of r²SCAN+rVV10. A barrier is its top over the starting state, so it leaves out the larger climb from any lower structure on the way. Barriers have no measured values. The nearest checks against measurements follow, for r²SCAN+rVV10. The steepest slope of a uniform reversal's energy against its polarisation, in stress-free cells, against alloy films' coercive fields: 4.0 times as large on 9 values (mark 50%). This missed our marks. In clamped AlScN it's 6 times. Films switch by nuclei and moving walls. That slope's relative changes, against those of coercive fields: the changes are 39% off; 12 of 14 go the right way. This met our marks."], "members": [{"member": "Ta", "r²SCAN+rVV10": 212.8, "r²SCAN": 221.9, "PBEsol": 181.3, "LDA": 180.5, "HSE06": 210.0}, {"member": "V", "r²SCAN+rVV10": 213.8, "r²SCAN": 222.8, "PBEsol": 182.2, "LDA": 181.1, "HSE06": 212.9}], "agreement": {"margin": 2.0, "all methods": {"on_each_member's_sign": {"agree": 2, "disagree": 0}, "on_each_pair's_order": {"agree": 0, "disagree": 0, "too_close_to_tell": 1}}, "r²SCAN against r²SCAN+rVV10": {"on_each_member's_sign": {"agree": 2, "disagree": 0}, "on_each_pair's_order": {"agree": 0, "disagree": 0, "too_close_to_tell": 1}, "mean_difference": 9.05, "mean_absolute_difference_as_percent_of_the_mean_size": 4.2, "mean_absolute_difference_in_changes_between_members_as_percent_of_their_mean_size": null}, "PBEsol against r²SCAN+rVV10": {"on_each_member's_sign": {"agree": 2, "disagree": 0}, "on_each_pair's_order": {"agree": 0, "disagree": 0, "too_close_to_tell": 1}, "mean_difference": -31.6, "mean_absolute_difference_as_percent_of_the_mean_size": 14.8, "mean_absolute_difference_in_changes_between_members_as_percent_of_their_mean_size": null}, "LDA against r²SCAN+rVV10": {"on_each_member's_sign": {"agree": 2, "disagree": 0}, "on_each_pair's_order": {"agree": 0, "disagree": 0, "too_close_to_tell": 1}, "mean_difference": -32.5, "mean_absolute_difference_as_percent_of_the_mean_size": 15.2, "mean_absolute_difference_in_changes_between_members_as_percent_of_their_mean_size": null}, "HSE06 against r²SCAN+rVV10": {"on_each_member's_sign": {"agree": 2, "disagree": 0}, "on_each_pair's_order": {"agree": 0, "disagree": 0, "too_close_to_tell": 1}, "mean_difference": -1.85, "mean_absolute_difference_as_percent_of_the_mean_size": 0.9, "mean_absolute_difference_in_changes_between_members_as_percent_of_their_mean_size": null}}}, {"quantity": "the barrier on the lowest free path found, in meV per formula unit", "methods_and_checks": ["DFT, from structures that the learned potential PET-MAD proposed. Each semilocal functional has its own relaxations, and any other method is a single point on those of r²SCAN+rVV10. A barrier is its top over the starting state, so it leaves out the larger climb from any lower structure on the way. On a free path the rows of atoms needn't reverse in step, so its barrier depends on the cell's size. The main method is r²SCAN+rVV10. The other methods have only the saddle that is highest in the main one. Barriers have no measured values. The nearest checks against measurements follow, for r²SCAN+rVV10. The steepest slope of a uniform reversal's energy against its polarisation, in stress-free cells, against alloy films' coercive fields: 4.0 times as large on 9 values (mark 50%). This missed our marks. In clamped AlScN it's 6 times. Films switch by nuclei and moving walls. That slope's relative changes, against those of coercive fields: the changes are 39% off; 12 of 14 go the right way. This met our marks."], "members": [{"member": "Ta", "r²SCAN+rVV10": 90.7, "r²SCAN": 87.1, "PBEsol": 87.8, "LDA": 91.3, "HSE06": 87.1}, {"member": "V", "r²SCAN+rVV10": 90.7, "r²SCAN": 87.0, "PBEsol": 88.2, "LDA": 91.8, "HSE06": 87.1}], "agreement": {"margin": 2.0, "all methods": {"on_each_member's_sign": {"agree": 2, "disagree": 0}, "on_each_pair's_order": {"agree": 0, "disagree": 0, "too_close_to_tell": 1}}, "r²SCAN against r²SCAN+rVV10": {"on_each_member's_sign": {"agree": 2, "disagree": 0}, "on_each_pair's_order": {"agree": 0, "disagree": 0, "too_close_to_tell": 1}, "mean_difference": -3.65, "mean_absolute_difference_as_percent_of_the_mean_size": 4.0, "mean_absolute_difference_in_changes_between_members_as_percent_of_their_mean_size": null}, "PBEsol against r²SCAN+rVV10": {"on_each_member's_sign": {"agree": 2, "disagree": 0}, "on_each_pair's_order": {"agree": 0, "disagree": 0, "too_close_to_tell": 1}, "mean_difference": -2.7, "mean_absolute_difference_as_percent_of_the_mean_size": 3.0, "mean_absolute_difference_in_changes_between_members_as_percent_of_their_mean_size": null}, "LDA against r²SCAN+rVV10": {"on_each_member's_sign": {"agree": 2, "disagree": 0}, "on_each_pair's_order": {"agree": 0, "disagree": 0, "too_close_to_tell": 1}, "mean_difference": 0.85, "mean_absolute_difference_as_percent_of_the_mean_size": 0.9, "mean_absolute_difference_in_changes_between_members_as_percent_of_their_mean_size": null}, "HSE06 against r²SCAN+rVV10": {"on_each_member's_sign": {"agree": 2, "disagree": 0}, "on_each_pair's_order": {"agree": 0, "disagree": 0, "too_close_to_tell": 1}, "mean_difference": -3.6, "mean_absolute_difference_as_percent_of_the_mean_size": 4.0, "mean_absolute_difference_in_changes_between_members_as_percent_of_their_mean_size": null}}}, {"quantity": "the polarisation that reverses by the layered hexagonal structure, in μC/cm²", "methods_and_checks": ["DFT, from structures that the learned potential PET-MAD proposed. Each semilocal functional has its own relaxations, and any other method is a single point on those of r²SCAN+rVV10. The nearest checks against measurements follow, for r²SCAN+rVV10. The polarisation, against the remanent one of AlScN, AlBN, AlYN, AlGdN, GaScN and ZnMgO films: 7% off on 15 values (mark 10%); the changes are 37% off; 6 of 6 go the right way. This met our marks."], "members": [{"member": "Ta", "r²SCAN+rVV10": 133.4, "r²SCAN": 133.2, "PBEsol": 132.3, "LDA": 134.5}, {"member": "V", "r²SCAN+rVV10": 134.4, "r²SCAN": 134.1, "PBEsol": 133.3, "LDA": 135.4}], "agreement": {"margin": 0.3, "all methods": {"on_each_member's_sign": {"agree": 2, "disagree": 0}, "on_each_pair's_order": {"agree": 1, "disagree": 0}}, "r²SCAN against r²SCAN+rVV10": {"on_each_member's_sign": {"agree": 2, "disagree": 0}, "on_each_pair's_order": {"agree": 1, "disagree": 0}, "mean_difference": -0.25, "mean_absolute_difference_as_percent_of_the_mean_size": 0.2, "mean_absolute_difference_in_changes_between_members_as_percent_of_their_mean_size": 10.0}, "PBEsol against r²SCAN+rVV10": {"on_each_member's_sign": {"agree": 2, "disagree": 0}, "on_each_pair's_order": {"agree": 1, "disagree": 0}, "mean_difference": -1.1, "mean_absolute_difference_as_percent_of_the_mean_size": 0.8, "mean_absolute_difference_in_changes_between_members_as_percent_of_their_mean_size": 0.0}, "LDA against r²SCAN+rVV10": {"on_each_member's_sign": {"agree": 2, "disagree": 0}, "on_each_pair's_order": {"agree": 1, "disagree": 0}, "mean_difference": 1.05, "mean_absolute_difference_as_percent_of_the_mean_size": 0.8, "mean_absolute_difference_in_changes_between_members_as_percent_of_their_mean_size": 10.0}}}]}